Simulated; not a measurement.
{"formula": "Sc6Co5Al7", "space_group": "P6_3/mcm", "property": "electric field gradients and quadrupole couplings", "method": {"name": "r²SCAN", "program": "dft", "known_error": "In our tests on 74 crystals, none a known magnet or with a U, 83 quadrupole couplings lay typically 10% from the measured ones, but small ones can be far off, and in four salts with nearly degenerate d orbitals Fe's Mössbauer splittings were mostly 1.6 to 3 times too large."}, "notes": ["The gradients are for atoms at rest. Vzz is the tensor's principal value of largest size. A coupling is the size of eQVzz/h, for the isotope's tabulated quadrupole moment Q (Stone, IAEA, INDC(NDS)-0833, 2021). A site's number counts its element's sites in the structure's order.", "The gradients are those of the magnetic state, whose order, uneven filling of the orbitals or slight distortion can give a site a gradient or an asymmetry that the structure's symmetry forbids. Where it makes a site's atoms differ, the largest is given. An NQR line leaves out the hyperfine field of that order, which would split it."], "caution": "Some of these results are doubtful; see the notes after them.", "values": {"sites": {"Sc": {"Vzz_1e21_V_per_m2": 1.39, "asymmetry": 0.39, "isotope": "45Sc", "quadrupole_coupling_size_MHz": 7.42, "highest_NQR_line_MHz": 1.56}, "Co1": {"Vzz_1e21_V_per_m2": 0.05, "asymmetry": 0.0, "isotope": "59Co", "quadrupole_coupling_size_MHz": 0.558, "highest_NQR_line_MHz": 0.119}, "Co2": {"Vzz_1e21_V_per_m2": 1.62, "asymmetry": 0.08, "isotope": "59Co", "quadrupole_coupling_size_MHz": 16.4, "highest_NQR_line_MHz": 3.52}, "Al1": {"Vzz_1e21_V_per_m2": -1.55, "asymmetry": 0.0, "Vzz_axis": "along c", "isotope": "27Al", "quadrupole_coupling_size_MHz": 5.5, "highest_NQR_line_MHz": 1.65}, "Al2": {"Vzz_1e21_V_per_m2": 1.66, "asymmetry": 0.25, "Vzz_axis": "at right angles to c", "isotope": "27Al", "quadrupole_coupling_size_MHz": 5.88, "highest_NQR_line_MHz": 1.74}}}, "structure": {"cell": {"a": 8.919, "c": 8.13}, "sites": [["Sc", "12k", 0.3268, 0, 0.0581], ["Co", "4d", "1/3", "2/3", 0], ["Co", "6g", 0.8353, 0, 0.25], ["Al", "2b", 0, 0, 0], ["Al", "12j", 0.1688, 0.6766, 0.25]], "relaxed_in": "r²SCAN", "starting_structure": "a guess, made by putting other elements into another crystal's structure, and relaxing or resizing it with learned potentials"}, "ground_state": {"method": "r²SCAN", "program": "dft", "energy_above_hull_meV_per_atom": 0, "magnetic_order": "ferrimagnetic", "kind_of_order_is_decided_in_this_method": false}, "notes_on_the_results": {"notes": ["By Löwdin's projections, Al1's p orbital along the axis of Vzz holds 0.95 electrons, and the two across it 0.94 each on average; Al2's p orbital along the axis of Vzz holds 0.82 electrons, and the two across it 0.93 each on average. These counts move charge from anions to cations, so they compare only between sites with like neighbours, and to about 0.03 electron. In our tests an imbalance of under 0.2 electron followed the gradient poorly.", "At Sc, Co1 and Co2, a coarser mesh of k-points may change the gradient by up to a quarter, or by 0.04 × 10²¹ V/m² where it is small.", "The remaining notes are on the crystal's structure and ground state.", "The magnetic order is undecided, since the lowest states are too close to rank with confidence. DFT often gives a metal weak moments that the real one lacks, so this one's may not be real."]}, "run_times": {"this_property": ["r²SCAN single point with electric field gradients, 2 runs (36 atoms, spin-polarised): 2.2 min (5×5×5 k-mesh) and 3.0 min (252 k-points) on 16 vCPUs (Intel Xeon).", "r²SCAN single point (36 atoms, 6×6×6 k-mesh, spin-polarised): 3.1 min on 16 vCPUs (Intel Xeon).", "Together these used 2.2 vCPU-hours."]}}